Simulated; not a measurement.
{"series": "Quadrupole couplings: single H atoms in oxygen vacancies in amorphous In–Ga–Zn oxide (In:Ga:Zn = 2:1:2)", "what_changes": "the site", "about": "These values are gathered from the members' own records, and the series may have further members that aren't given here. A pair of members is compared in the methods that have both. The methods disagree on it if two put it in opposite orders, each by more than any stated margin, and it's otherwise too close to tell if one is within that margin. Signs are counted likewise. A percentage is null where the mean size is within the margin. Agreement between methods doesn't show that they're right.", "quantities": [{"quantity": "the size of ²H's C_Q at an H on metal at charge −1 (with two electrons trapped on metals), in MHz", "methods_and_checks": ["Plane-wave PAW DFT in VASP 6.6.1, with the potentials In_d, Ga_d_GW, Zn, O and H, at 450 eV, in a periodic amorphous cell of about 72 metal atoms, made self-consistent at the one k-point (¼, ¼, ¼). Each run begins with a rough one in PBEsol, which in a charged cell gives a BRMIX warning, as it starts from neutral atoms. Every run is a single point at a structure that r²SCAN relaxed in our DFT code, in a cell that a learned potential had quenched. A defect's structure is a minimum from a search about one site. It needn't be the lowest there, nor its charge the stable one. The cell has one defect for about 100 O, and a uniform background cancels any charge. Its O are matched to the perfect film's by the least movement, which also names any vacant site, and a distance from the defect is from the nearest of that site and its H. r²SCAN and LAK are meta-GGAs, and HSE06 is a screened hybrid. A quadrupole coupling, as NMR sees it, is C_Q = eQV_zz/h, where V_zz is the largest principal value in size of the electric field gradient at the nucleus, with the atoms at rest and no spin. η is that tensor's asymmetry, from 0 to 1, and near 1 the sign of C_Q means little. Q is 2.85783 for ²H, −25.58 for ¹⁷O, 772 for ¹¹⁵In, 107 for ⁷¹Ga and 122 for ⁶⁷Zn, in mb (Pyykkö, Mol. Phys. 116, 1328, 2018), the last good to 8%. The cores are frozen, so their polarisation is left out. The atoms described are any H, any hydroxyl's O, the nearest metal to any H on metal and, where electrons are trapped, the nearby metal or pair of metals whose spheres gain most s electrons in r²SCAN. Beside an H, those must also match the metals that hold the electrons in our DFT code. If that leaves no O or no metal, the most changed one is added, which is that within 4 Å whose 1s level the defect moves most, up or down. In, Ga and Zn count as bonded to O within 2.65, 2.35 and 2.5 Å, and to H within 2.45, 2.2 and 2.25, and H to O within 1.3. Against PySCF's r²SCAN with all electrons in 11 small molecules, the gradients at In, Ga and Zn were on average 10 to 12% too small with the usual potentials, and 2 to 4% with semicore ones, which free the next s and p shells. With either they were about 4% too small at O, and 3% too large at H. In four cells of amorphous InGaZnO₄, semicore potentials raised In's by 10%, Ga's by 9% and Zn's by 4%. No value here is corrected for that. In five defects' cells with the usual potentials, a cutoff of 600 eV or four k-points moved an element's in r²SCAN by under 1% on average. No larger cell was tried, and no second code has repeated a film. Against seven measured couplings of Zn, Ga and O in crystalline oxides and hydroxides, r²SCAN's median miss was 20%, which misses our bar of 15%, LAK's 20% and HSE06's 18%. r²SCAN's were 20 to 26% too small at three Ga, 43% at the one Zn, and up to 17% too large at three O. With semicore potentials, which we tried afterwards, its median miss was 18%. We found none at In or H, or in a film."], "members": [{"note": "Its form is of a sort that in HSE06 is almost never as stable as charge +1, except in Ga-rich films with no In.", "r²SCAN": 0.061, "HSE06": 0.061}, {"note": "Its form is of a sort that in HSE06 is almost never as stable as charge +1, except in Ga-rich films with no In.", "r²SCAN": 0.066, "LAK": 0.068, "HSE06": 0.067}, {"note": "Its form is shallow in r²SCAN, and may ionise in a larger cell. Its form leaves a lasting rearrangement of the film. Its form lies over another that a wider search found at its site. Its form is of a sort that in HSE06 is almost never as stable as charge +1, except in Ga-rich films with no In.", "r²SCAN": 0.071, "LAK": 0.073, "HSE06": 0.074}, {"note": "Its form lies over another that a wider search found at its site. Its form is of a sort that in HSE06 is almost never as stable as charge +1, except in Ga-rich films with no In.", "r²SCAN": 0.061}, {"note": "Its form is shallow in r²SCAN, and may ionise in a larger cell. Its form is of a sort that in HSE06 is almost never as stable as charge +1, except in Ga-rich films with no In.", "r²SCAN": 0.056, "LAK": 0.058, "HSE06": 0.059}, {"note": "Its form is shallow in r²SCAN, and may ionise in a larger cell. Its form leaves a lasting rearrangement of the film. Its form lies over another that a wider search found at its site. Its form is of a sort that in HSE06 is almost never as stable as charge +1, except in Ga-rich films with no In.", "r²SCAN": 0.071, "LAK": 0.074, "HSE06": 0.072}, {"note": "Its form is shallow in r²SCAN, and may ionise in a larger cell. Its form is of a sort that in HSE06 is almost never as stable as charge +1, except in Ga-rich films with no In.", "r²SCAN": 0.034, "LAK": 0.035, "HSE06": 0.035}, {"note": "Its form is shallow in r²SCAN, and may ionise in a larger cell. Its form lies over another that a wider search found at its site. Its form is of a sort that in HSE06 is almost never as stable as charge +1, except in Ga-rich films with no In. Its form relaxes to another structure in HSE06.", "r²SCAN": 0.073, "LAK": 0.076, "HSE06": 0.076}, {"note": "Its form is shallow in r²SCAN, and may ionise in a larger cell. Its form lies over another that a wider search found at its site. Its form is of a sort that in HSE06 is almost never as stable as charge +1, except in Ga-rich films with no In.", "r²SCAN": 0.052, "LAK": 0.055, "HSE06": 0.053}, {"note": "Its form is shallow in r²SCAN, and may ionise in a larger cell. Its form lies over another that a wider search found at its site. Its form is of a sort that in HSE06 is almost never as stable as charge +1, except in Ga-rich films with no In.", "r²SCAN": 0.03, "LAK": 0.031, "HSE06": 0.032}, {"note": "Its form is shallow in r²SCAN, and may ionise in a larger cell. Its form is of a sort that in HSE06 is almost never as stable as charge +1, except in Ga-rich films with no In.", "r²SCAN": 0.072, "LAK": 0.073, "HSE06": 0.075}, {"note": "Its form is shallow in r²SCAN, and may ionise in a larger cell. Its form leaves a lasting rearrangement of the film. Its form is of a sort that in HSE06 is almost never as stable as charge +1, except in Ga-rich films with no In.", "r²SCAN": 0.034, "LAK": 0.035, "HSE06": 0.035}, {"note": "Its form is shallow in r²SCAN, and may ionise in a larger cell. Its form leaves a lasting rearrangement of the film. Its form lies over another that a wider search found at its site. Its form is of a sort that in HSE06 is almost never as stable as charge +1, except in Ga-rich films with no In.", "r²SCAN": 0.091, "LAK": 0.094, "HSE06": 0.094}, {"note": "Its form is shallow in r²SCAN, and may ionise in a larger cell. Its form is of a sort that in HSE06 is almost never as stable as charge +1, except in Ga-rich films with no In."}, {"note": "Its form is shallow in r²SCAN, and may ionise in a larger cell. Its form leaves a lasting rearrangement of the film. Its form is of a sort that in HSE06 is almost never as stable as charge +1, except in Ga-rich films with no In.", "r²SCAN": 0.083, "LAK": 0.087, "HSE06": 0.084}, {"note": "Its form is shallow in r²SCAN, and may ionise in a larger cell. Its form is of a sort that in HSE06 is almost never as stable as charge +1, except in Ga-rich films with no In.", "r²SCAN": 0.101, "LAK": 0.105, "HSE06": 0.102}, {"note": "Its form is shallow in r²SCAN, and may ionise in a larger cell. Its form lies over another that a wider search found at its site. Its form is of a sort that in HSE06 is almost never as stable as charge +1, except in Ga-rich films with no In.", "r²SCAN": 0.081, "LAK": 0.085, "HSE06": 0.083}, {"note": "Its form is of a sort that in HSE06 is almost never as stable as charge +1, except in Ga-rich films with no In.", "LAK": 0.065}, {"note": "Its form is of a sort that in HSE06 is almost never as stable as charge +1, except in Ga-rich films with no In.", "r²SCAN": 0.07, "LAK": 0.072, "HSE06": 0.071}, {"note": "Its form is shallow in r²SCAN, and may ionise in a larger cell. Its form lies over another that a wider search found at its site. Its form is of a sort that in HSE06 is almost never as stable as charge +1, except in Ga-rich films with no In.", "r²SCAN": 0.047, "LAK": 0.049, "HSE06": 0.049}, {"note": "Its form is shallow in r²SCAN, and may ionise in a larger cell. Its form lies over another that a wider search found at its site. Its form is of a sort that in HSE06 is almost never as stable as charge +1, except in Ga-rich films with no In.", "r²SCAN": 0.039, "LAK": 0.041, "HSE06": 0.04}, {"note": "Its form lies over another that a wider search found at its site. Its form is of a sort that in HSE06 is almost never as stable as charge +1, except in Ga-rich films with no In.", "r²SCAN": 0.077, "LAK": 0.079, "HSE06": 0.079}, {"note": "Its form lies over another that a wider search found at its site. Its form is of a sort that in HSE06 is almost never as stable as charge +1, except in Ga-rich films with no In.", "r²SCAN": 0.051, "LAK": 0.052, "HSE06": 0.053}, {"note": "Its form is shallow in r²SCAN, and may ionise in a larger cell. Its form is of a sort that in HSE06 is almost never as stable as charge +1, except in Ga-rich films with no In.", "r²SCAN": 0.034, "LAK": 0.035, "HSE06": 0.034}, {"note": "Its form is shallow in r²SCAN, and may ionise in a larger cell. Its form is of a sort that in HSE06 is almost never as stable as charge +1, except in Ga-rich films with no In.", "r²SCAN": 0.068, "LAK": 0.071, "HSE06": 0.072}]}, {"quantity": "the size of ²H's C_Q at an H on metal at charge +1, in MHz", "methods_and_checks": ["Plane-wave PAW DFT in VASP 6.6.1, with the potentials In_d, Ga_d_GW, Zn, O and H, at 450 eV, in a periodic amorphous cell of about 72 metal atoms, made self-consistent at the one k-point (¼, ¼, ¼). Each run begins with a rough one in PBEsol, which in a charged cell gives a BRMIX warning, as it starts from neutral atoms. Every run is a single point at a structure that r²SCAN relaxed in our DFT code, in a cell that a learned potential had quenched. A defect's structure is a minimum from a search about one site. It needn't be the lowest there, nor its charge the stable one. The cell has one defect for about 100 O, and a uniform background cancels any charge. Its O are matched to the perfect film's by the least movement, which also names any vacant site, and a distance from the defect is from the nearest of that site and its H. r²SCAN and LAK are meta-GGAs, and HSE06 is a screened hybrid. A quadrupole coupling, as NMR sees it, is C_Q = eQV_zz/h, where V_zz is the largest principal value in size of the electric field gradient at the nucleus, with the atoms at rest and no spin. η is that tensor's asymmetry, from 0 to 1, and near 1 the sign of C_Q means little. Q is 2.85783 for ²H, −25.58 for ¹⁷O, 772 for ¹¹⁵In, 107 for ⁷¹Ga and 122 for ⁶⁷Zn, in mb (Pyykkö, Mol. Phys. 116, 1328, 2018), the last good to 8%. The cores are frozen, so their polarisation is left out. The atoms described are any H, any hydroxyl's O, the nearest metal to any H on metal and, where electrons are trapped, the nearby metal or pair of metals whose spheres gain most s electrons in r²SCAN. Beside an H, those must also match the metals that hold the electrons in our DFT code. If that leaves no O or no metal, the most changed one is added, which is that within 4 Å whose 1s level the defect moves most, up or down. In, Ga and Zn count as bonded to O within 2.65, 2.35 and 2.5 Å, and to H within 2.45, 2.2 and 2.25, and H to O within 1.3. Against PySCF's r²SCAN with all electrons in 11 small molecules, the gradients at In, Ga and Zn were on average 10 to 12% too small with the usual potentials, and 2 to 4% with semicore ones, which free the next s and p shells. With either they were about 4% too small at O, and 3% too large at H. In four cells of amorphous InGaZnO₄, semicore potentials raised In's by 10%, Ga's by 9% and Zn's by 4%. No value here is corrected for that. In five defects' cells with the usual potentials, a cutoff of 600 eV or four k-points moved an element's in r²SCAN by under 1% on average. No larger cell was tried, and no second code has repeated a film. Against seven measured couplings of Zn, Ga and O in crystalline oxides and hydroxides, r²SCAN's median miss was 20%, which misses our bar of 15%, LAK's 20% and HSE06's 18%. r²SCAN's were 20 to 26% too small at three Ga, 43% at the one Zn, and up to 17% too large at three O. With semicore potentials, which we tried afterwards, its median miss was 18%. We found none at In or H, or in a film."], "members": [{"r²SCAN": 0.055, "LAK": 0.058, "HSE06": 0.057}, {"note": "Its form leaves a lasting rearrangement of the film.", "r²SCAN": 0.044, "LAK": 0.044, "HSE06": 0.045}, {"LAK": 0.039, "HSE06": 0.04}, {"r²SCAN": 0.072, "LAK": 0.076, "HSE06": 0.072}, {"r²SCAN": 0.065, "LAK": 0.067, "HSE06": 0.066}, {"r²SCAN": 0.058, "LAK": 0.06, "HSE06": 0.06}, {"r²SCAN": 0.042, "LAK": 0.043, "HSE06": 0.044}, {"r²SCAN": 0.073, "LAK": 0.076, "HSE06": 0.074}, {"r²SCAN": 0.04, "LAK": 0.041, "HSE06": 0.042}, {"r²SCAN": 0.057, "LAK": 0.059, "HSE06": 0.058}, {"r²SCAN": 0.068, "LAK": 0.071, "HSE06": 0.07}, {"r²SCAN": 0.088, "LAK": 0.091, "HSE06": 0.089}, {"note": "Its form leaves a lasting rearrangement of the film.", "r²SCAN": 0.077, "LAK": 0.08, "HSE06": 0.079}, {"r²SCAN": 0.074, "LAK": 0.077, "HSE06": 0.075}, {"r²SCAN": 0.078, "LAK": 0.08, "HSE06": 0.081}, {"r²SCAN": 0.033, "LAK": 0.035, "HSE06": 0.035}, {"note": "Its form lies over another that a wider search found at its site."}, {"note": "Its form leaves a lasting rearrangement of the film.", "r²SCAN": 0.082, "LAK": 0.084, "HSE06": 0.084}, {"r²SCAN": 0.053, "LAK": 0.055, "HSE06": 0.054}, {"r²SCAN": 0.078, "LAK": 0.081, "HSE06": 0.08}, {"note": "Its form leaves a lasting rearrangement of the film.", "r²SCAN": 0.079, "LAK": 0.082, "HSE06": 0.081}]}, {"quantity": "the size of ¹¹⁵In's C_Q at a metal with a share of the trapped electrons at charge −1 (with two electrons trapped on metals), in MHz", "methods_and_checks": ["Plane-wave PAW DFT in VASP 6.6.1, with the potentials In_d, Ga_d_GW, Zn, O and H, at 450 eV, in a periodic amorphous cell of about 72 metal atoms, made self-consistent at the one k-point (¼, ¼, ¼). Each run begins with a rough one in PBEsol, which in a charged cell gives a BRMIX warning, as it starts from neutral atoms. Every run is a single point at a structure that r²SCAN relaxed in our DFT code, in a cell that a learned potential had quenched. A defect's structure is a minimum from a search about one site. It needn't be the lowest there, nor its charge the stable one. The cell has one defect for about 100 O, and a uniform background cancels any charge. Its O are matched to the perfect film's by the least movement, which also names any vacant site, and a distance from the defect is from the nearest of that site and its H. r²SCAN and LAK are meta-GGAs, and HSE06 is a screened hybrid. A quadrupole coupling, as NMR sees it, is C_Q = eQV_zz/h, where V_zz is the largest principal value in size of the electric field gradient at the nucleus, with the atoms at rest and no spin. η is that tensor's asymmetry, from 0 to 1, and near 1 the sign of C_Q means little. Q is 2.85783 for ²H, −25.58 for ¹⁷O, 772 for ¹¹⁵In, 107 for ⁷¹Ga and 122 for ⁶⁷Zn, in mb (Pyykkö, Mol. Phys. 116, 1328, 2018), the last good to 8%. The cores are frozen, so their polarisation is left out. The atoms described are any H, any hydroxyl's O, the nearest metal to any H on metal and, where electrons are trapped, the nearby metal or pair of metals whose spheres gain most s electrons in r²SCAN. Beside an H, those must also match the metals that hold the electrons in our DFT code. If that leaves no O or no metal, the most changed one is added, which is that within 4 Å whose 1s level the defect moves most, up or down. In, Ga and Zn count as bonded to O within 2.65, 2.35 and 2.5 Å, and to H within 2.45, 2.2 and 2.25, and H to O within 1.3. Against PySCF's r²SCAN with all electrons in 11 small molecules, the gradients at In, Ga and Zn were on average 10 to 12% too small with the usual potentials, and 2 to 4% with semicore ones, which free the next s and p shells. With either they were about 4% too small at O, and 3% too large at H. In four cells of amorphous InGaZnO₄, semicore potentials raised In's by 10%, Ga's by 9% and Zn's by 4%. No value here is corrected for that. In five defects' cells with the usual potentials, a cutoff of 600 eV or four k-points moved an element's in r²SCAN by under 1% on average. No larger cell was tried, and no second code has repeated a film. Against seven measured couplings of Zn, Ga and O in crystalline oxides and hydroxides, r²SCAN's median miss was 20%, which misses our bar of 15%, LAK's 20% and HSE06's 18%. r²SCAN's were 20 to 26% too small at three Ga, 43% at the one Zn, and up to 17% too large at three O. With semicore potentials, which we tried afterwards, its median miss was 18%. We found none at In or H, or in a film."], "members": [{"member": "cell 1, site 77, In 13 (4 O)", "note": "Its form is of a sort that in HSE06 is almost never as stable as charge +1, except in Ga-rich films with no In.", "r²SCAN": 395.0, "LAK": 405.0, "HSE06": 416.0}, {"member": "cell 1, site 77, In 18 (4 O)", "note": "Its form is of a sort that in HSE06 is almost never as stable as charge +1, except in Ga-rich films with no In.", "r²SCAN": 193.0, "LAK": 205.0, "HSE06": 203.0}, {"member": "cell 1, site 81, In 3 (4 O)", "note": "Its form is of a sort that in HSE06 is almost never as stable as charge +1, except in Ga-rich films with no In.", "r²SCAN": 257.0, "LAK": 266.0, "HSE06": 276.0}, {"member": "cell 2, site 106, In 25 (4 O)", "note": "Its form is shallow in r²SCAN, and may ionise in a larger cell. Its form leaves a lasting rearrangement of the film. Its form lies over another that a wider search found at its site. Its form is of a sort that in HSE06 is almost never as stable as charge +1, except in Ga-rich films with no In.", "r²SCAN": 188.0, "LAK": 195.0, "HSE06": 202.0}, {"member": "cell 2, site 93, In 19 (4 O)", "note": "Its form lies over another that a wider search found at its site. Its form is of a sort that in HSE06 is almost never as stable as charge +1, except in Ga-rich films with no In.", "r²SCAN": 178.0, "LAK": 187.0, "HSE06": 192.0}, {"member": "cell 2, site 93, In 24 (4 O and 1 H)", "note": "Its form lies over another that a wider search found at its site. Its form is of a sort that in HSE06 is almost never as stable as charge +1, except in Ga-rich films with no In.", "r²SCAN": 253.0, "LAK": 261.0, "HSE06": 266.0}, {"member": "cell 2, site 97, In 19 (5 O)", "note": "Its form is shallow in r²SCAN, and may ionise in a larger cell. Its form is of a sort that in HSE06 is almost never as stable as charge +1, except in Ga-rich films with no In.", "r²SCAN": 161.0, "LAK": 164.0, "HSE06": 173.0}, {"member": "cell 2, site 97, In 8 (5 O)", "note": "Its form is shallow in r²SCAN, and may ionise in a larger cell. Its form is of a sort that in HSE06 is almost never as stable as charge +1, except in Ga-rich films with no In.", "r²SCAN": 339.0, "LAK": 354.0, "HSE06": 369.0}, {"note": "Its form is shallow in r²SCAN, and may ionise in a larger cell. Its form is of a sort that in HSE06 is almost never as stable as charge +1, except in Ga-rich films with no In.", "r²SCAN": 409.0, "LAK": 418.0, "HSE06": 438.0}, {"member": "cell 3, site 116, In 25 (4 O)", "note": "Its form is shallow in r²SCAN, and may ionise in a larger cell. Its form lies over another that a wider search found at its site. Its form is of a sort that in HSE06 is almost never as stable as charge +1, except in Ga-rich films with no In. Its form relaxes to another structure in HSE06.", "r²SCAN": 257.0, "LAK": 253.0, "HSE06": 269.0}, {"member": "cell 3, site 116, from a later search, In 21 (4 O and 1 H)", "note": "Its form is shallow in r²SCAN, and may ionise in a larger cell. Its form lies over another that a wider search found at its site. Its form is of a sort that in HSE06 is almost never as stable as charge +1, except in Ga-rich films with no In.", "r²SCAN": 199.0, "LAK": 197.0, "HSE06": 207.0}, {"member": "cell 3, site 140, from a later search, In 23 (5 O)", "note": "Its form is shallow in r²SCAN, and may ionise in a larger cell. Its form is of a sort that in HSE06 is almost never as stable as charge +1, except in Ga-rich films with no In.", "r²SCAN": 246.0, "LAK": 259.0, "HSE06": 261.0}, {"member": "cell 3, site 140, from a later search, In 26 (4 O)", "note": "Its form is shallow in r²SCAN, and may ionise in a larger cell. Its form is of a sort that in HSE06 is almost never as stable as charge +1, except in Ga-rich films with no In.", "r²SCAN": 219.0, "LAK": 228.0, "HSE06": 237.0}, {"note": "Its form is shallow in r²SCAN, and may ionise in a larger cell. Its form leaves a lasting rearrangement of the film. Its form lies over another that a wider search found at its site. Its form is of a sort that in HSE06 is almost never as stable as charge +1, except in Ga-rich films with no In.", "r²SCAN": 283.0, "LAK": 294.0, "HSE06": 302.0}, {"note": "Its form is shallow in r²SCAN, and may ionise in a larger cell. Its form is of a sort that in HSE06 is almost never as stable as charge +1, except in Ga-rich films with no In."}, {"member": "cell 5, site 114, In 2 (4 O)", "note": "Its form is shallow in r²SCAN, and may ionise in a larger cell. Its form leaves a lasting rearrangement of the film. Its form is of a sort that in HSE06 is almost never as stable as charge +1, except in Ga-rich films with no In.", "r²SCAN": 192.0, "LAK": 201.0, "HSE06": 209.0}, {"member": "cell 5, site 114, In 26 (4 O)", "note": "Its form is shallow in r²SCAN, and may ionise in a larger cell. Its form leaves a lasting rearrangement of the film. Its form is of a sort that in HSE06 is almost never as stable as charge +1, except in Ga-rich films with no In.", "r²SCAN": 87.0, "LAK": 94.0, "HSE06": 93.0}, {"member": "cell 5, site 157, In 23 (3 O)", "note": "Its form is shallow in r²SCAN, and may ionise in a larger cell. Its form is of a sort that in HSE06 is almost never as stable as charge +1, except in Ga-rich films with no In.", "r²SCAN": 247.0, "LAK": 262.0, "HSE06": 265.0}, {"member": "cell 5, site 159, In 8 (3 O)", "note": "Its form is shallow in r²SCAN, and may ionise in a larger cell. Its form lies over another that a wider search found at its site. Its form is of a sort that in HSE06 is almost never as stable as charge +1, except in Ga-rich films with no In.", "r²SCAN": 283.0, "LAK": 287.0, "HSE06": 299.0}, {"member": "cell 6, site 117, In 7 (4 O)", "note": "Its form is of a sort that in HSE06 is almost never as stable as charge +1, except in Ga-rich films with no In.", "r²SCAN": 451.0, "LAK": 462.0, "HSE06": 476.0}, {"member": "cell 6, site 78, In 5 (4 O)", "note": "Its form is of a sort that in HSE06 is almost never as stable as charge +1, except in Ga-rich films with no In.", "r²SCAN": 250.0, "LAK": 262.0, "HSE06": 270.0}, {"member": "cell 6, site 87, In 0 (3 O and 1 H)", "note": "Its form is shallow in r²SCAN, and may ionise in a larger cell. Its form lies over another that a wider search found at its site. Its form is of a sort that in HSE06 is almost never as stable as charge +1, except in Ga-rich films with no In.", "r²SCAN": 232.0, "LAK": 248.0, "HSE06": 259.0}, {"member": "cell 6, site 87, In 14 (5 O)", "note": "Its form is shallow in r²SCAN, and may ionise in a larger cell. Its form lies over another that a wider search found at its site. Its form is of a sort that in HSE06 is almost never as stable as charge +1, except in Ga-rich films with no In.", "r²SCAN": 194.0, "LAK": 188.0, "HSE06": 203.0}, {"member": "cell 6, site 87, from a later search, In 0 (4 O and 1 H)", "note": "Its form is shallow in r²SCAN, and may ionise in a larger cell. Its form lies over another that a wider search found at its site. Its form is of a sort that in HSE06 is almost never as stable as charge +1, except in Ga-rich films with no In.", "r²SCAN": 232.0, "LAK": 247.0, "HSE06": 249.0}, {"member": "cell 7, site 105, In 9 (3 O)", "note": "Its form lies over another that a wider search found at its site. Its form is of a sort that in HSE06 is almost never as stable as charge +1, except in Ga-rich films with no In.", "r²SCAN": 353.0, "LAK": 358.0, "HSE06": 383.0}, {"member": "cell 7, site 105, from a later search, In 0 (4 O)", "note": "Its form lies over another that a wider search found at its site. Its form is of a sort that in HSE06 is almost never as stable as charge +1, except in Ga-rich films with no In.", "r²SCAN": 144.0, "LAK": 162.0, "HSE06": 157.0}, {"member": "cell 7, site 105, from a later search, In 3 (5 O)", "note": "Its form lies over another that a wider search found at its site. Its form is of a sort that in HSE06 is almost never as stable as charge +1, except in Ga-rich films with no In.", "r²SCAN": 282.0, "LAK": 295.0, "HSE06": 302.0}, {"member": "cell 7, site 71, In 26 (3 O)", "note": "Its form is shallow in r²SCAN, and may ionise in a larger cell. Its form is of a sort that in HSE06 is almost never as stable as charge +1, except in Ga-rich films with no In.", "r²SCAN": 394.0, "LAK": 408.0, "HSE06": 415.0}]}, {"quantity": "the size of ¹¹⁵In's C_Q at the nearest metal to an H on metal at charge −1 (with two electrons trapped on metals), in MHz", "methods_and_checks": ["Plane-wave PAW DFT in VASP 6.6.1, with the potentials In_d, Ga_d_GW, Zn, O and H, at 450 eV, in a periodic amorphous cell of about 72 metal atoms, made self-consistent at the one k-point (¼, ¼, ¼). Each run begins with a rough one in PBEsol, which in a charged cell gives a BRMIX warning, as it starts from neutral atoms. Every run is a single point at a structure that r²SCAN relaxed in our DFT code, in a cell that a learned potential had quenched. A defect's structure is a minimum from a search about one site. It needn't be the lowest there, nor its charge the stable one. The cell has one defect for about 100 O, and a uniform background cancels any charge. Its O are matched to the perfect film's by the least movement, which also names any vacant site, and a distance from the defect is from the nearest of that site and its H. r²SCAN and LAK are meta-GGAs, and HSE06 is a screened hybrid. A quadrupole coupling, as NMR sees it, is C_Q = eQV_zz/h, where V_zz is the largest principal value in size of the electric field gradient at the nucleus, with the atoms at rest and no spin. η is that tensor's asymmetry, from 0 to 1, and near 1 the sign of C_Q means little. Q is 2.85783 for ²H, −25.58 for ¹⁷O, 772 for ¹¹⁵In, 107 for ⁷¹Ga and 122 for ⁶⁷Zn, in mb (Pyykkö, Mol. Phys. 116, 1328, 2018), the last good to 8%. The cores are frozen, so their polarisation is left out. The atoms described are any H, any hydroxyl's O, the nearest metal to any H on metal and, where electrons are trapped, the nearby metal or pair of metals whose spheres gain most s electrons in r²SCAN. Beside an H, those must also match the metals that hold the electrons in our DFT code. If that leaves no O or no metal, the most changed one is added, which is that within 4 Å whose 1s level the defect moves most, up or down. In, Ga and Zn count as bonded to O within 2.65, 2.35 and 2.5 Å, and to H within 2.45, 2.2 and 2.25, and H to O within 1.3. Against PySCF's r²SCAN with all electrons in 11 small molecules, the gradients at In, Ga and Zn were on average 10 to 12% too small with the usual potentials, and 2 to 4% with semicore ones, which free the next s and p shells. With either they were about 4% too small at O, and 3% too large at H. In four cells of amorphous InGaZnO₄, semicore potentials raised In's by 10%, Ga's by 9% and Zn's by 4%. No value here is corrected for that. In five defects' cells with the usual potentials, a cutoff of 600 eV or four k-points moved an element's in r²SCAN by under 1% on average. No larger cell was tried, and no second code has repeated a film. Against seven measured couplings of Zn, Ga and O in crystalline oxides and hydroxides, r²SCAN's median miss was 20%, which misses our bar of 15%, LAK's 20% and HSE06's 18%. r²SCAN's were 20 to 26% too small at three Ga, 43% at the one Zn, and up to 17% too large at three O. With semicore potentials, which we tried afterwards, its median miss was 18%. We found none at In or H, or in a film."], "members": [{"member": "cell 1, site 77, In 7 (4 O and 1 H)", "note": "Its form is of a sort that in HSE06 is almost never as stable as charge +1, except in Ga-rich films with no In.", "r²SCAN": 259.0, "LAK": 255.0, "HSE06": 272.0}, {"note": "Its form is shallow in r²SCAN, and may ionise in a larger cell. Its form leaves a lasting rearrangement of the film. Its form lies over another that a wider search found at its site. Its form is of a sort that in HSE06 is almost never as stable as charge +1, except in Ga-rich films with no In.", "r²SCAN": 501.0, "LAK": 495.0, "HSE06": 523.0}, {"note": "Its form is shallow in r²SCAN, and may ionise in a larger cell. Its form is of a sort that in HSE06 is almost never as stable as charge +1, except in Ga-rich films with no In.", "r²SCAN": 223.0, "LAK": 223.0, "HSE06": 236.0}, {"member": "cell 3, site 116, In 1 (5 O and 1 H)", "note": "Its form is shallow in r²SCAN, and may ionise in a larger cell. Its form lies over another that a wider search found at its site. Its form is of a sort that in HSE06 is almost never as stable as charge +1, except in Ga-rich films with no In. Its form relaxes to another structure in HSE06.", "r²SCAN": 177.0, "LAK": 175.0, "HSE06": 181.0}, {"member": "cell 3, site 116, from a later search, In 1 (4 O and 1 H)", "note": "Its form is shallow in r²SCAN, and may ionise in a larger cell. Its form lies over another that a wider search found at its site. Its form is of a sort that in HSE06 is almost never as stable as charge +1, except in Ga-rich films with no In.", "r²SCAN": 195.0, "LAK": 194.0, "HSE06": 205.0}, {"member": "cell 3, site 140, In 23 (5 O and 1 H)", "note": "Its form is shallow in r²SCAN, and may ionise in a larger cell. Its form lies over another that a wider search found at its site. Its form is of a sort that in HSE06 is almost never as stable as charge +1, except in Ga-rich films with no In.", "r²SCAN": 183.0, "LAK": 183.0, "HSE06": 192.0}, {"member": "cell 4, site 117, In 18 (5 O and 1 H)", "note": "Its form is shallow in r²SCAN, and may ionise in a larger cell. Its form leaves a lasting rearrangement of the film. Its form is of a sort that in HSE06 is almost never as stable as charge +1, except in Ga-rich films with no In.", "r²SCAN": 359.0, "LAK": 358.0, "HSE06": 376.0}, {"member": "cell 6, site 87, from a later search, In 14 (5 O and 1 H)", "note": "Its form is shallow in r²SCAN, and may ionise in a larger cell. Its form lies over another that a wider search found at its site. Its form is of a sort that in HSE06 is almost never as stable as charge +1, except in Ga-rich films with no In.", "r²SCAN": 315.0, "LAK": 314.0, "HSE06": 332.0}, {"member": "cell 7, site 105, In 3 (5 O and 1 H)", "note": "Its form lies over another that a wider search found at its site. Its form is of a sort that in HSE06 is almost never as stable as charge +1, except in Ga-rich films with no In.", "r²SCAN": 368.0, "LAK": 367.0, "HSE06": 388.0}, {"member": "cell 7, site 113, In 21 (5 O and 1 H)", "note": "Its form is shallow in r²SCAN, and may ionise in a larger cell. Its form is of a sort that in HSE06 is almost never as stable as charge +1, except in Ga-rich films with no In.", "r²SCAN": 154.0, "LAK": 156.0, "HSE06": 164.0}], "agreement": {"margin": 2.0, "all methods": {"on_each_member's_sign": {"agree": 10, "disagree": 0}, "on_each_pair's_order": {"agree": 45, "disagree": 0}}, "LAK against r²SCAN": {"on_each_member's_sign": {"agree": 10, "disagree": 0}, "on_each_pair's_order": {"agree": 45, "disagree": 0}, "mean_difference": -1.4, "mean_absolute_difference_as_percent_of_the_mean_size": 0.7, "mean_absolute_difference_in_changes_between_members_as_percent_of_their_mean_size": 1.9}, "HSE06 against r²SCAN": {"on_each_member's_sign": {"agree": 10, "disagree": 0}, "on_each_pair's_order": {"agree": 45, "disagree": 0}, "mean_difference": 13.5, "mean_absolute_difference_as_percent_of_the_mean_size": 4.9, "mean_absolute_difference_in_changes_between_members_as_percent_of_their_mean_size": 5.1}}}, {"quantity": "the size of ¹¹⁵In's C_Q at the nearest metal to an H on metal at charge +1, in MHz", "methods_and_checks": ["Plane-wave PAW DFT in VASP 6.6.1, with the potentials In_d, Ga_d_GW, Zn, O and H, at 450 eV, in a periodic amorphous cell of about 72 metal atoms, made self-consistent at the one k-point (¼, ¼, ¼). Each run begins with a rough one in PBEsol, which in a charged cell gives a BRMIX warning, as it starts from neutral atoms. Every run is a single point at a structure that r²SCAN relaxed in our DFT code, in a cell that a learned potential had quenched. A defect's structure is a minimum from a search about one site. It needn't be the lowest there, nor its charge the stable one. The cell has one defect for about 100 O, and a uniform background cancels any charge. Its O are matched to the perfect film's by the least movement, which also names any vacant site, and a distance from the defect is from the nearest of that site and its H. r²SCAN and LAK are meta-GGAs, and HSE06 is a screened hybrid. A quadrupole coupling, as NMR sees it, is C_Q = eQV_zz/h, where V_zz is the largest principal value in size of the electric field gradient at the nucleus, with the atoms at rest and no spin. η is that tensor's asymmetry, from 0 to 1, and near 1 the sign of C_Q means little. Q is 2.85783 for ²H, −25.58 for ¹⁷O, 772 for ¹¹⁵In, 107 for ⁷¹Ga and 122 for ⁶⁷Zn, in mb (Pyykkö, Mol. Phys. 116, 1328, 2018), the last good to 8%. The cores are frozen, so their polarisation is left out. The atoms described are any H, any hydroxyl's O, the nearest metal to any H on metal and, where electrons are trapped, the nearby metal or pair of metals whose spheres gain most s electrons in r²SCAN. Beside an H, those must also match the metals that hold the electrons in our DFT code. If that leaves no O or no metal, the most changed one is added, which is that within 4 Å whose 1s level the defect moves most, up or down. In, Ga and Zn count as bonded to O within 2.65, 2.35 and 2.5 Å, and to H within 2.45, 2.2 and 2.25, and H to O within 1.3. Against PySCF's r²SCAN with all electrons in 11 small molecules, the gradients at In, Ga and Zn were on average 10 to 12% too small with the usual potentials, and 2 to 4% with semicore ones, which free the next s and p shells. With either they were about 4% too small at O, and 3% too large at H. In four cells of amorphous InGaZnO₄, semicore potentials raised In's by 10%, Ga's by 9% and Zn's by 4%. No value here is corrected for that. In five defects' cells with the usual potentials, a cutoff of 600 eV or four k-points moved an element's in r²SCAN by under 1% on average. No larger cell was tried, and no second code has repeated a film. Against seven measured couplings of Zn, Ga and O in crystalline oxides and hydroxides, r²SCAN's median miss was 20%, which misses our bar of 15%, LAK's 20% and HSE06's 18%. r²SCAN's were 20 to 26% too small at three Ga, 43% at the one Zn, and up to 17% too large at three O. With semicore potentials, which we tried afterwards, its median miss was 18%. We found none at In or H, or in a film."], "members": [{"member": "cell 1, site 77, In 7 (4 O and 1 H)", "r²SCAN": 224.0, "LAK": 221.0, "HSE06": 237.0}, {"member": "cell 4, site 117, In 18 (4 O and 1 H)", "r²SCAN": 430.0, "LAK": 422.0, "HSE06": 451.0}, {"member": "cell 7, site 105, In 3 (4 O and 1 H)", "r²SCAN": 388.0, "LAK": 383.0, "HSE06": 408.0}, {"member": "cell 7, site 71, In 6 (5 O and 1 H)", "note": "Its form leaves a lasting rearrangement of the film.", "r²SCAN": 243.0, "LAK": 241.0, "HSE06": 251.0}], "agreement": {"margin": 2.0, "all methods": {"on_each_member's_sign": {"agree": 4, "disagree": 0}, "on_each_pair's_order": {"agree": 6, "disagree": 0}}, "LAK against r²SCAN": {"on_each_member's_sign": {"agree": 4, "disagree": 0}, "on_each_pair's_order": {"agree": 6, "disagree": 0}, "mean_difference": -4.5, "mean_absolute_difference_as_percent_of_the_mean_size": 1.4, "mean_absolute_difference_in_changes_between_members_as_percent_of_their_mean_size": 2.6}, "HSE06 against r²SCAN": {"on_each_member's_sign": {"agree": 4, "disagree": 0}, "on_each_pair's_order": {"agree": 6, "disagree": 0}, "mean_difference": 15.5, "mean_absolute_difference_as_percent_of_the_mean_size": 4.8, "mean_absolute_difference_in_changes_between_members_as_percent_of_their_mean_size": 6.0}}}, {"quantity": "the size of ¹⁷O's C_Q at the most changed O within 4 Å at charge −1 (with two electrons trapped on metals), in MHz", "methods_and_checks": ["Plane-wave PAW DFT in VASP 6.6.1, with the potentials In_d, Ga_d_GW, Zn, O and H, at 450 eV, in a periodic amorphous cell of about 72 metal atoms, made self-consistent at the one k-point (¼, ¼, ¼). Each run begins with a rough one in PBEsol, which in a charged cell gives a BRMIX warning, as it starts from neutral atoms. Every run is a single point at a structure that r²SCAN relaxed in our DFT code, in a cell that a learned potential had quenched. A defect's structure is a minimum from a search about one site. It needn't be the lowest there, nor its charge the stable one. The cell has one defect for about 100 O, and a uniform background cancels any charge. Its O are matched to the perfect film's by the least movement, which also names any vacant site, and a distance from the defect is from the nearest of that site and its H. r²SCAN and LAK are meta-GGAs, and HSE06 is a screened hybrid. A quadrupole coupling, as NMR sees it, is C_Q = eQV_zz/h, where V_zz is the largest principal value in size of the electric field gradient at the nucleus, with the atoms at rest and no spin. η is that tensor's asymmetry, from 0 to 1, and near 1 the sign of C_Q means little. Q is 2.85783 for ²H, −25.58 for ¹⁷O, 772 for ¹¹⁵In, 107 for ⁷¹Ga and 122 for ⁶⁷Zn, in mb (Pyykkö, Mol. Phys. 116, 1328, 2018), the last good to 8%. The cores are frozen, so their polarisation is left out. The atoms described are any H, any hydroxyl's O, the nearest metal to any H on metal and, where electrons are trapped, the nearby metal or pair of metals whose spheres gain most s electrons in r²SCAN. Beside an H, those must also match the metals that hold the electrons in our DFT code. If that leaves no O or no metal, the most changed one is added, which is that within 4 Å whose 1s level the defect moves most, up or down. In, Ga and Zn count as bonded to O within 2.65, 2.35 and 2.5 Å, and to H within 2.45, 2.2 and 2.25, and H to O within 1.3. Against PySCF's r²SCAN with all electrons in 11 small molecules, the gradients at In, Ga and Zn were on average 10 to 12% too small with the usual potentials, and 2 to 4% with semicore ones, which free the next s and p shells. With either they were about 4% too small at O, and 3% too large at H. In four cells of amorphous InGaZnO₄, semicore potentials raised In's by 10%, Ga's by 9% and Zn's by 4%. No value here is corrected for that. In five defects' cells with the usual potentials, a cutoff of 600 eV or four k-points moved an element's in r²SCAN by under 1% on average. No larger cell was tried, and no second code has repeated a film. Against seven measured couplings of Zn, Ga and O in crystalline oxides and hydroxides, r²SCAN's median miss was 20%, which misses our bar of 15%, LAK's 20% and HSE06's 18%. r²SCAN's were 20 to 26% too small at three Ga, 43% at the one Zn, and up to 17% too large at three O. With semicore potentials, which we tried afterwards, its median miss was 18%. We found none at In or H, or in a film."], "members": [{"member": "cell 1, site 77, O 125 (In2Ga)", "note": "Its form is of a sort that in HSE06 is almost never as stable as charge +1, except in Ga-rich films with no In.", "r²SCAN": 4.87, "LAK": 4.46, "HSE06": 5.15}, {"member": "cell 1, site 81, O 128 (Ga2Zn)", "note": "Its form is of a sort that in HSE06 is almost never as stable as charge +1, except in Ga-rich films with no In.", "r²SCAN": 4.92, "LAK": 4.65, "HSE06": 5.05}, {"member": "cell 2, site 106, O 143 (InGa2)", "note": "Its form is shallow in r²SCAN, and may ionise in a larger cell. Its form leaves a lasting rearrangement of the film. Its form lies over another that a wider search found at its site. Its form is of a sort that in HSE06 is almost never as stable as charge +1, except in Ga-rich films with no In.", "r²SCAN": 6.3, "LAK": 5.95, "HSE06": 6.51}, {"member": "cell 2, site 93, O 118 (InGaZn)", "note": "Its form lies over another that a wider search found at its site. Its form is of a sort that in HSE06 is almost never as stable as charge +1, except in Ga-rich films with no In.", "r²SCAN": 3.75, "LAK": 3.54, "HSE06": 3.89}, {"member": "cell 2, site 97, O 124 (InZn3)", "note": "Its form is shallow in r²SCAN, and may ionise in a larger cell. Its form is of a sort that in HSE06 is almost never as stable as charge +1, except in Ga-rich films with no In.", "r²SCAN": 3.3, "LAK": 3.16, "HSE06": 3.43}, {"note": "Its form is shallow in r²SCAN, and may ionise in a larger cell. Its form leaves a lasting rearrangement of the film. Its form lies over another that a wider search found at its site. Its form is of a sort that in HSE06 is almost never as stable as charge +1, except in Ga-rich films with no In.", "r²SCAN": 4.57, "LAK": 4.18, "HSE06": 4.83}, {"note": "Its form is shallow in r²SCAN, and may ionise in a larger cell. Its form is of a sort that in HSE06 is almost never as stable as charge +1, except in Ga-rich films with no In.", "r²SCAN": 2.68, "LAK": 2.51, "HSE06": 2.88}, {"member": "cell 3, site 116, O 143 (InZn3)", "note": "Its form is shallow in r²SCAN, and may ionise in a larger cell. Its form lies over another that a wider search found at its site. Its form is of a sort that in HSE06 is almost never as stable as charge +1, except in Ga-rich films with no In. Its form relaxes to another structure in HSE06.", "r²SCAN": 2.68, "LAK": 2.45, "HSE06": 2.83}, {"member": "cell 3, site 116, from a later search, O 124 (In3Zn)", "note": "Its form is shallow in r²SCAN, and may ionise in a larger cell. Its form lies over another that a wider search found at its site. Its form is of a sort that in HSE06 is almost never as stable as charge +1, except in Ga-rich films with no In.", "r²SCAN": 1.67, "LAK": 1.58, "HSE06": 1.75}, {"member": "cell 3, site 140, O 92 (InZn2)", "note": "Its form is shallow in r²SCAN, and may ionise in a larger cell. Its form lies over another that a wider search found at its site. Its form is of a sort that in HSE06 is almost never as stable as charge +1, except in Ga-rich films with no In.", "r²SCAN": 3.95, "LAK": 3.72, "HSE06": 4.11}, {"member": "cell 3, site 140, from a later search, O 92 (InZn2)", "note": "Its form is shallow in r²SCAN, and may ionise in a larger cell. Its form is of a sort that in HSE06 is almost never as stable as charge +1, except in Ga-rich films with no In.", "r²SCAN": 3.15, "LAK": 3.02, "HSE06": 3.33}, {"member": "cell 4, site 117, O 154 (InGaZn2)", "note": "Its form is shallow in r²SCAN, and may ionise in a larger cell. Its form leaves a lasting rearrangement of the film. Its form is of a sort that in HSE06 is almost never as stable as charge +1, except in Ga-rich films with no In.", "r²SCAN": 1.84, "LAK": 1.81, "HSE06": 1.92}, {"note": "Its form is shallow in r²SCAN, and may ionise in a larger cell. Its form leaves a lasting rearrangement of the film. Its form lies over another that a wider search found at its site. Its form is of a sort that in HSE06 is almost never as stable as charge +1, except in Ga-rich films with no In.", "r²SCAN": 3.27, "LAK": 3.15, "HSE06": 3.43}, {"note": "Its form is shallow in r²SCAN, and may ionise in a larger cell. Its form is of a sort that in HSE06 is almost never as stable as charge +1, except in Ga-rich films with no In."}, {"member": "cell 5, site 114, O 86 (InGaZn)", "note": "Its form is shallow in r²SCAN, and may ionise in a larger cell. Its form leaves a lasting rearrangement of the film. Its form is of a sort that in HSE06 is almost never as stable as charge +1, except in Ga-rich films with no In.", "r²SCAN": 5.0, "LAK": 4.81, "HSE06": 5.18}, {"member": "cell 5, site 157, O 78 (In2Zn)", "note": "Its form is shallow in r²SCAN, and may ionise in a larger cell. Its form is of a sort that in HSE06 is almost never as stable as charge +1, except in Ga-rich films with no In.", "r²SCAN": 3.14, "LAK": 2.81, "HSE06": 3.44}, {"member": "cell 5, site 159, O 89 (InZn2)", "note": "Its form is shallow in r²SCAN, and may ionise in a larger cell. Its form lies over another that a wider search found at its site. Its form is of a sort that in HSE06 is almost never as stable as charge +1, except in Ga-rich films with no In.", "r²SCAN": 3.43, "LAK": 3.14, "HSE06": 3.58}, {"member": "cell 6, site 117, O 113 (Ga2Zn2)", "note": "Its form is of a sort that in HSE06 is almost never as stable as charge +1, except in Ga-rich films with no In.", "r²SCAN": 1.47, "LAK": 1.53, "HSE06": 1.54}, {"member": "cell 6, site 78, O 142 (In3Zn)", "note": "Its form is of a sort that in HSE06 is almost never as stable as charge +1, except in Ga-rich films with no In.", "r²SCAN": 2.42, "LAK": 2.25, "HSE06": 2.59}, {"member": "cell 6, site 87, O 89 (In2Ga)", "note": "Its form is shallow in r²SCAN, and may ionise in a larger cell. Its form lies over another that a wider search found at its site. Its form is of a sort that in HSE06 is almost never as stable as charge +1, except in Ga-rich films with no In.", "LAK": 4.27, "HSE06": 4.76}, {"member": "cell 6, site 87, from a later search, O 76 (In2GaZn)", "note": "Its form is shallow in r²SCAN, and may ionise in a larger cell. Its form lies over another that a wider search found at its site. Its form is of a sort that in HSE06 is almost never as stable as charge +1, except in Ga-rich films with no In.", "r²SCAN": 3.07, "LAK": 2.92, "HSE06": 3.2}, {"member": "cell 7, site 105, O 127 (InGaZn2)", "note": "Its form lies over another that a wider search found at its site. Its form is of a sort that in HSE06 is almost never as stable as charge +1, except in Ga-rich films with no In.", "r²SCAN": 3.71, "LAK": 3.47, "HSE06": 3.92}, {"member": "cell 7, site 105, from a later search, O 127 (InGaZn)", "note": "Its form lies over another that a wider search found at its site. Its form is of a sort that in HSE06 is almost never as stable as charge +1, except in Ga-rich films with no In.", "r²SCAN": 4.71, "LAK": 4.38, "HSE06": 4.89}, {"member": "cell 7, site 113, O 91 (InZn3)", "note": "Its form is shallow in r²SCAN, and may ionise in a larger cell. Its form is of a sort that in HSE06 is almost never as stable as charge +1, except in Ga-rich films with no In.", "r²SCAN": 3.02, "LAK": 2.86, "HSE06": 3.1}, {"member": "cell 7, site 71, O 149 (In3Zn)", "note": "Its form is shallow in r²SCAN, and may ionise in a larger cell. Its form is of a sort that in HSE06 is almost never as stable as charge +1, except in Ga-rich films with no In.", "r²SCAN": 2.11, "LAK": 1.97, "HSE06": 2.19}]}, {"quantity": "the size of ¹⁷O's C_Q at the most changed O within 4 Å at charge +1, in MHz", "methods_and_checks": ["Plane-wave PAW DFT in VASP 6.6.1, with the potentials In_d, Ga_d_GW, Zn, O and H, at 450 eV, in a periodic amorphous cell of about 72 metal atoms, made self-consistent at the one k-point (¼, ¼, ¼). Each run begins with a rough one in PBEsol, which in a charged cell gives a BRMIX warning, as it starts from neutral atoms. Every run is a single point at a structure that r²SCAN relaxed in our DFT code, in a cell that a learned potential had quenched. A defect's structure is a minimum from a search about one site. It needn't be the lowest there, nor its charge the stable one. The cell has one defect for about 100 O, and a uniform background cancels any charge. Its O are matched to the perfect film's by the least movement, which also names any vacant site, and a distance from the defect is from the nearest of that site and its H. r²SCAN and LAK are meta-GGAs, and HSE06 is a screened hybrid. A quadrupole coupling, as NMR sees it, is C_Q = eQV_zz/h, where V_zz is the largest principal value in size of the electric field gradient at the nucleus, with the atoms at rest and no spin. η is that tensor's asymmetry, from 0 to 1, and near 1 the sign of C_Q means little. Q is 2.85783 for ²H, −25.58 for ¹⁷O, 772 for ¹¹⁵In, 107 for ⁷¹Ga and 122 for ⁶⁷Zn, in mb (Pyykkö, Mol. Phys. 116, 1328, 2018), the last good to 8%. The cores are frozen, so their polarisation is left out. The atoms described are any H, any hydroxyl's O, the nearest metal to any H on metal and, where electrons are trapped, the nearby metal or pair of metals whose spheres gain most s electrons in r²SCAN. Beside an H, those must also match the metals that hold the electrons in our DFT code. If that leaves no O or no metal, the most changed one is added, which is that within 4 Å whose 1s level the defect moves most, up or down. In, Ga and Zn count as bonded to O within 2.65, 2.35 and 2.5 Å, and to H within 2.45, 2.2 and 2.25, and H to O within 1.3. Against PySCF's r²SCAN with all electrons in 11 small molecules, the gradients at In, Ga and Zn were on average 10 to 12% too small with the usual potentials, and 2 to 4% with semicore ones, which free the next s and p shells. With either they were about 4% too small at O, and 3% too large at H. In four cells of amorphous InGaZnO₄, semicore potentials raised In's by 10%, Ga's by 9% and Zn's by 4%. No value here is corrected for that. In five defects' cells with the usual potentials, a cutoff of 600 eV or four k-points moved an element's in r²SCAN by under 1% on average. No larger cell was tried, and no second code has repeated a film. Against seven measured couplings of Zn, Ga and O in crystalline oxides and hydroxides, r²SCAN's median miss was 20%, which misses our bar of 15%, LAK's 20% and HSE06's 18%. r²SCAN's were 20 to 26% too small at three Ga, 43% at the one Zn, and up to 17% too large at three O. With semicore potentials, which we tried afterwards, its median miss was 18%. We found none at In or H, or in a film."], "members": [{"member": "cell 1, site 77, O 151 (In4)", "r²SCAN": 2.88, "LAK": 2.65, "HSE06": 3.05}, {"member": "cell 1, site 81, O 96 (InZn2)", "note": "Its form leaves a lasting rearrangement of the film.", "r²SCAN": 2.09, "LAK": 2.0, "HSE06": 2.17}, {"member": "cell 1, site 93, O 105 (In3Zn)", "r²SCAN": 1.54, "LAK": 1.47, "HSE06": 1.59}, {"member": "cell 2, site 106, O 91 (In2Zn2)", "r²SCAN": 2.79, "LAK": 2.59, "HSE06": 2.94}, {"member": "cell 2, site 93, O 128 (In2Ga)", "r²SCAN": 4.78, "LAK": 4.52, "HSE06": 4.97}, {"member": "cell 2, site 97, O 124 (InZn3)", "r²SCAN": 3.37, "LAK": 3.23, "HSE06": 3.53}, {"r²SCAN": 5.92, "LAK": 5.45, "HSE06": 6.26}, {"member": "cell 3, site 116, O 120 (In2Zn2)", "r²SCAN": 2.86, "LAK": 2.8, "HSE06": 2.89}, {"member": "cell 3, site 140, O 157 (In3Zn)", "r²SCAN": 1.6, "LAK": 1.48, "HSE06": 1.78}, {"member": "cell 4, site 117, O 87 (Ga2Zn)", "r²SCAN": 3.86, "LAK": 3.62, "HSE06": 3.96}, {"r²SCAN": 3.17, "LAK": 3.06, "HSE06": 3.29}, {"member": "cell 4, site 157, O 145 (In3Ga)", "r²SCAN": 2.29, "LAK": 2.27, "HSE06": 2.32}, {"member": "cell 5, site 114, O 71 (In2GaZn)", "note": "Its form leaves a lasting rearrangement of the film.", "r²SCAN": 2.13, "LAK": 2.02, "HSE06": 2.25}, {"member": "cell 5, site 157, O 102 (GaZn2)", "r²SCAN": 4.26, "LAK": 4.07, "HSE06": 4.4}, {"member": "cell 5, site 159, O 89 (InGaZn2)", "r²SCAN": 3.86, "LAK": 3.75, "HSE06": 3.97}, {"member": "cell 6, site 117, O 111 (InGaZn)", "r²SCAN": 5.17, "LAK": 4.68, "HSE06": 5.44}, {"note": "Its form lies over another that a wider search found at its site."}, {"member": "cell 6, site 87, O 76 (In2GaZn)", "note": "Its form leaves a lasting rearrangement of the film.", "r²SCAN": 2.7, "LAK": 2.54, "HSE06": 2.84}, {"member": "cell 7, site 105, O 127 (GaZn2)", "r²SCAN": 4.46, "LAK": 4.1, "HSE06": 4.68}, {"member": "cell 7, site 113, O 95 (In2Zn)", "r²SCAN": 5.16, "LAK": 4.67, "HSE06": 5.45}, {"member": "cell 7, site 71, O 96 (In3Ga)", "note": "Its form leaves a lasting rearrangement of the film.", "r²SCAN": 2.41, "LAK": 2.36, "HSE06": 2.46}]}, {"quantity": "the size of ⁷¹Ga's C_Q at a metal with a share of the trapped electrons at charge −1 (with two electrons trapped on metals), in MHz", "methods_and_checks": ["Plane-wave PAW DFT in VASP 6.6.1, with the potentials In_d, Ga_d_GW, Zn, O and H, at 450 eV, in a periodic amorphous cell of about 72 metal atoms, made self-consistent at the one k-point (¼, ¼, ¼). Each run begins with a rough one in PBEsol, which in a charged cell gives a BRMIX warning, as it starts from neutral atoms. Every run is a single point at a structure that r²SCAN relaxed in our DFT code, in a cell that a learned potential had quenched. A defect's structure is a minimum from a search about one site. It needn't be the lowest there, nor its charge the stable one. The cell has one defect for about 100 O, and a uniform background cancels any charge. Its O are matched to the perfect film's by the least movement, which also names any vacant site, and a distance from the defect is from the nearest of that site and its H. r²SCAN and LAK are meta-GGAs, and HSE06 is a screened hybrid. A quadrupole coupling, as NMR sees it, is C_Q = eQV_zz/h, where V_zz is the largest principal value in size of the electric field gradient at the nucleus, with the atoms at rest and no spin. η is that tensor's asymmetry, from 0 to 1, and near 1 the sign of C_Q means little. Q is 2.85783 for ²H, −25.58 for ¹⁷O, 772 for ¹¹⁵In, 107 for ⁷¹Ga and 122 for ⁶⁷Zn, in mb (Pyykkö, Mol. Phys. 116, 1328, 2018), the last good to 8%. The cores are frozen, so their polarisation is left out. The atoms described are any H, any hydroxyl's O, the nearest metal to any H on metal and, where electrons are trapped, the nearby metal or pair of metals whose spheres gain most s electrons in r²SCAN. Beside an H, those must also match the metals that hold the electrons in our DFT code. If that leaves no O or no metal, the most changed one is added, which is that within 4 Å whose 1s level the defect moves most, up or down. In, Ga and Zn count as bonded to O within 2.65, 2.35 and 2.5 Å, and to H within 2.45, 2.2 and 2.25, and H to O within 1.3. Against PySCF's r²SCAN with all electrons in 11 small molecules, the gradients at In, Ga and Zn were on average 10 to 12% too small with the usual potentials, and 2 to 4% with semicore ones, which free the next s and p shells. With either they were about 4% too small at O, and 3% too large at H. In four cells of amorphous InGaZnO₄, semicore potentials raised In's by 10%, Ga's by 9% and Zn's by 4%. No value here is corrected for that. In five defects' cells with the usual potentials, a cutoff of 600 eV or four k-points moved an element's in r²SCAN by under 1% on average. No larger cell was tried, and no second code has repeated a film. Against seven measured couplings of Zn, Ga and O in crystalline oxides and hydroxides, r²SCAN's median miss was 20%, which misses our bar of 15%, LAK's 20% and HSE06's 18%. r²SCAN's were 20 to 26% too small at three Ga, 43% at the one Zn, and up to 17% too large at three O. With semicore potentials, which we tried afterwards, its median miss was 18%. We found none at In or H, or in a film."], "members": [{"member": "cell 1, site 81, Ga 35 (3 O)", "note": "Its form is of a sort that in HSE06 is almost never as stable as charge +1, except in Ga-rich films with no In.", "r²SCAN": 15.3, "LAK": 16.8, "HSE06": 16.1}, {"member": "cell 2, site 106, Ga 30 (3 O)", "note": "Its form is shallow in r²SCAN, and may ionise in a larger cell. Its form leaves a lasting rearrangement of the film. Its form lies over another that a wider search found at its site. Its form is of a sort that in HSE06 is almost never as stable as charge +1, except in Ga-rich films with no In.", "r²SCAN": 19.5, "LAK": 20.5, "HSE06": 20.5}, {"note": "Its form is shallow in r²SCAN, and may ionise in a larger cell. Its form leaves a lasting rearrangement of the film. Its form lies over another that a wider search found at its site. Its form is of a sort that in HSE06 is almost never as stable as charge +1, except in Ga-rich films with no In.", "r²SCAN": 28.5, "LAK": 29.7, "HSE06": 29.7}, {"note": "Its form is shallow in r²SCAN, and may ionise in a larger cell. Its form is of a sort that in HSE06 is almost never as stable as charge +1, except in Ga-rich films with no In.", "r²SCAN": 26.0, "LAK": 27.8, "HSE06": 26.9}, {"member": "cell 3, site 116, Ga 41 (3 O)", "note": "Its form is shallow in r²SCAN, and may ionise in a larger cell. Its form lies over another that a wider search found at its site. Its form is of a sort that in HSE06 is almost never as stable as charge +1, except in Ga-rich films with no In. Its form relaxes to another structure in HSE06.", "r²SCAN": 24.5, "LAK": 26.4, "HSE06": 25.4}, {"member": "cell 3, site 116, from a later search, Ga 41 (3 O)", "note": "Its form is shallow in r²SCAN, and may ionise in a larger cell. Its form lies over another that a wider search found at its site. Its form is of a sort that in HSE06 is almost never as stable as charge +1, except in Ga-rich films with no In.", "r²SCAN": 24.3, "LAK": 25.9, "HSE06": 25.3}, {"member": "cell 3, site 140, Ga 35 (3 O)", "note": "Its form is shallow in r²SCAN, and may ionise in a larger cell. Its form lies over another that a wider search found at its site. Its form is of a sort that in HSE06 is almost never as stable as charge +1, except in Ga-rich films with no In.", "r²SCAN": 26.6, "LAK": 28.4, "HSE06": 28.6}, {"member": "cell 7, site 113, Ga 41 (3 O)", "note": "Its form is shallow in r²SCAN, and may ionise in a larger cell. Its form is of a sort that in HSE06 is almost never as stable as charge +1, except in Ga-rich films with no In.", "r²SCAN": 27.2, "LAK": 28.5}]}, {"quantity": "the size of ⁶⁷Zn's C_Q at the nearest metal to an H on metal at charge −1 (with two electrons trapped on metals), in MHz", "methods_and_checks": ["Plane-wave PAW DFT in VASP 6.6.1, with the potentials In_d, Ga_d_GW, Zn, O and H, at 450 eV, in a periodic amorphous cell of about 72 metal atoms, made self-consistent at the one k-point (¼, ¼, ¼). Each run begins with a rough one in PBEsol, which in a charged cell gives a BRMIX warning, as it starts from neutral atoms. Every run is a single point at a structure that r²SCAN relaxed in our DFT code, in a cell that a learned potential had quenched. A defect's structure is a minimum from a search about one site. It needn't be the lowest there, nor its charge the stable one. The cell has one defect for about 100 O, and a uniform background cancels any charge. Its O are matched to the perfect film's by the least movement, which also names any vacant site, and a distance from the defect is from the nearest of that site and its H. r²SCAN and LAK are meta-GGAs, and HSE06 is a screened hybrid. A quadrupole coupling, as NMR sees it, is C_Q = eQV_zz/h, where V_zz is the largest principal value in size of the electric field gradient at the nucleus, with the atoms at rest and no spin. η is that tensor's asymmetry, from 0 to 1, and near 1 the sign of C_Q means little. Q is 2.85783 for ²H, −25.58 for ¹⁷O, 772 for ¹¹⁵In, 107 for ⁷¹Ga and 122 for ⁶⁷Zn, in mb (Pyykkö, Mol. Phys. 116, 1328, 2018), the last good to 8%. The cores are frozen, so their polarisation is left out. The atoms described are any H, any hydroxyl's O, the nearest metal to any H on metal and, where electrons are trapped, the nearby metal or pair of metals whose spheres gain most s electrons in r²SCAN. Beside an H, those must also match the metals that hold the electrons in our DFT code. If that leaves no O or no metal, the most changed one is added, which is that within 4 Å whose 1s level the defect moves most, up or down. In, Ga and Zn count as bonded to O within 2.65, 2.35 and 2.5 Å, and to H within 2.45, 2.2 and 2.25, and H to O within 1.3. Against PySCF's r²SCAN with all electrons in 11 small molecules, the gradients at In, Ga and Zn were on average 10 to 12% too small with the usual potentials, and 2 to 4% with semicore ones, which free the next s and p shells. With either they were about 4% too small at O, and 3% too large at H. In four cells of amorphous InGaZnO₄, semicore potentials raised In's by 10%, Ga's by 9% and Zn's by 4%. No value here is corrected for that. In five defects' cells with the usual potentials, a cutoff of 600 eV or four k-points moved an element's in r²SCAN by under 1% on average. No larger cell was tried, and no second code has repeated a film. Against seven measured couplings of Zn, Ga and O in crystalline oxides and hydroxides, r²SCAN's median miss was 20%, which misses our bar of 15%, LAK's 20% and HSE06's 18%. r²SCAN's were 20 to 26% too small at three Ga, 43% at the one Zn, and up to 17% too large at three O. With semicore potentials, which we tried afterwards, its median miss was 18%. We found none at In or H, or in a film."], "members": [{"member": "cell 1, site 81, Zn 48 (3 O and 1 H)", "note": "Its form is of a sort that in HSE06 is almost never as stable as charge +1, except in Ga-rich films with no In.", "r²SCAN": 29.4, "LAK": 30.0, "HSE06": 30.0}, {"member": "cell 2, site 93, Zn 44 (3 O and 1 H)", "note": "Its form lies over another that a wider search found at its site. Its form is of a sort that in HSE06 is almost never as stable as charge +1, except in Ga-rich films with no In.", "r²SCAN": 31.0, "LAK": 31.7, "HSE06": 31.7}, {"member": "cell 3, site 140, from a later search, Zn 47 (3 O and 1 H)", "note": "Its form is shallow in r²SCAN, and may ionise in a larger cell. Its form is of a sort that in HSE06 is almost never as stable as charge +1, except in Ga-rich films with no In.", "r²SCAN": 13.9, "LAK": 14.1, "HSE06": 14.5}, {"note": "Its form is shallow in r²SCAN, and may ionise in a larger cell. Its form is of a sort that in HSE06 is almost never as stable as charge +1, except in Ga-rich films with no In."}, {"member": "cell 6, site 78, Zn 49 (3 O and 1 H)", "note": "Its form is of a sort that in HSE06 is almost never as stable as charge +1, except in Ga-rich films with no In.", "r²SCAN": 31.6, "LAK": 31.6, "HSE06": 33.3}, {"member": "cell 6, site 87, Zn 46 (3 O and 1 H)", "note": "Its form is shallow in r²SCAN, and may ionise in a larger cell. Its form lies over another that a wider search found at its site. Its form is of a sort that in HSE06 is almost never as stable as charge +1, except in Ga-rich films with no In.", "r²SCAN": 27.4, "LAK": 28.0, "HSE06": 28.2}, {"member": "cell 7, site 105, from a later search, Zn 59 (3 O and 1 H)", "note": "Its form lies over another that a wider search found at its site. Its form is of a sort that in HSE06 is almost never as stable as charge +1, except in Ga-rich films with no In.", "r²SCAN": 7.8, "LAK": 7.6, "HSE06": 7.6}]}, {"quantity": "the size of ⁶⁷Zn's C_Q at the nearest metal to an H on metal at charge +1, in MHz", "methods_and_checks": ["Plane-wave PAW DFT in VASP 6.6.1, with the potentials In_d, Ga_d_GW, Zn, O and H, at 450 eV, in a periodic amorphous cell of about 72 metal atoms, made self-consistent at the one k-point (¼, ¼, ¼). Each run begins with a rough one in PBEsol, which in a charged cell gives a BRMIX warning, as it starts from neutral atoms. Every run is a single point at a structure that r²SCAN relaxed in our DFT code, in a cell that a learned potential had quenched. A defect's structure is a minimum from a search about one site. It needn't be the lowest there, nor its charge the stable one. The cell has one defect for about 100 O, and a uniform background cancels any charge. Its O are matched to the perfect film's by the least movement, which also names any vacant site, and a distance from the defect is from the nearest of that site and its H. r²SCAN and LAK are meta-GGAs, and HSE06 is a screened hybrid. A quadrupole coupling, as NMR sees it, is C_Q = eQV_zz/h, where V_zz is the largest principal value in size of the electric field gradient at the nucleus, with the atoms at rest and no spin. η is that tensor's asymmetry, from 0 to 1, and near 1 the sign of C_Q means little. Q is 2.85783 for ²H, −25.58 for ¹⁷O, 772 for ¹¹⁵In, 107 for ⁷¹Ga and 122 for ⁶⁷Zn, in mb (Pyykkö, Mol. Phys. 116, 1328, 2018), the last good to 8%. The cores are frozen, so their polarisation is left out. The atoms described are any H, any hydroxyl's O, the nearest metal to any H on metal and, where electrons are trapped, the nearby metal or pair of metals whose spheres gain most s electrons in r²SCAN. Beside an H, those must also match the metals that hold the electrons in our DFT code. If that leaves no O or no metal, the most changed one is added, which is that within 4 Å whose 1s level the defect moves most, up or down. In, Ga and Zn count as bonded to O within 2.65, 2.35 and 2.5 Å, and to H within 2.45, 2.2 and 2.25, and H to O within 1.3. Against PySCF's r²SCAN with all electrons in 11 small molecules, the gradients at In, Ga and Zn were on average 10 to 12% too small with the usual potentials, and 2 to 4% with semicore ones, which free the next s and p shells. With either they were about 4% too small at O, and 3% too large at H. In four cells of amorphous InGaZnO₄, semicore potentials raised In's by 10%, Ga's by 9% and Zn's by 4%. No value here is corrected for that. In five defects' cells with the usual potentials, a cutoff of 600 eV or four k-points moved an element's in r²SCAN by under 1% on average. No larger cell was tried, and no second code has repeated a film. Against seven measured couplings of Zn, Ga and O in crystalline oxides and hydroxides, r²SCAN's median miss was 20%, which misses our bar of 15%, LAK's 20% and HSE06's 18%. r²SCAN's were 20 to 26% too small at three Ga, 43% at the one Zn, and up to 17% too large at three O. With semicore potentials, which we tried afterwards, its median miss was 18%. We found none at In or H, or in a film."], "members": [{"member": "cell 1, site 81, Zn 48 (3 O and 1 H)", "note": "Its form leaves a lasting rearrangement of the film.", "r²SCAN": 23.0, "LAK": 23.5, "HSE06": 23.5}, {"member": "cell 1, site 93, Zn 66 (3 O and 1 H)", "r²SCAN": 16.3, "LAK": 16.3, "HSE06": 16.7}, {"member": "cell 2, site 93, Zn 44 (3 O and 1 H)", "r²SCAN": 27.7, "LAK": 28.4, "HSE06": 28.3}, {"member": "cell 3, site 140, Zn 58 (3 O and 1 H)", "r²SCAN": 21.0, "LAK": 21.3, "HSE06": 21.4}, {"member": "cell 5, site 159, Zn 64 (3 O and 1 H)", "r²SCAN": 18.1, "LAK": 18.6, "HSE06": 19.1}, {"member": "cell 6, site 117, Zn 66 (3 O and 1 H)", "r²SCAN": 27.3, "LAK": 27.4, "HSE06": 27.2}, {"member": "cell 6, site 78, Zn 47 (3 O and 1 H)", "note": "Its form lies over another that a wider search found at its site."}, {"member": "cell 6, site 87, Zn 46 (3 O and 1 H)", "note": "Its form leaves a lasting rearrangement of the film.", "r²SCAN": 17.6, "LAK": 18.0, "HSE06": 18.2}]}, {"quantity": "the size of ⁷¹Ga's C_Q at the nearest metal to an H on metal at charge +1, in MHz", "methods_and_checks": ["Plane-wave PAW DFT in VASP 6.6.1, with the potentials In_d, Ga_d_GW, Zn, O and H, at 450 eV, in a periodic amorphous cell of about 72 metal atoms, made self-consistent at the one k-point (¼, ¼, ¼). Each run begins with a rough one in PBEsol, which in a charged cell gives a BRMIX warning, as it starts from neutral atoms. Every run is a single point at a structure that r²SCAN relaxed in our DFT code, in a cell that a learned potential had quenched. A defect's structure is a minimum from a search about one site. It needn't be the lowest there, nor its charge the stable one. The cell has one defect for about 100 O, and a uniform background cancels any charge. Its O are matched to the perfect film's by the least movement, which also names any vacant site, and a distance from the defect is from the nearest of that site and its H. r²SCAN and LAK are meta-GGAs, and HSE06 is a screened hybrid. A quadrupole coupling, as NMR sees it, is C_Q = eQV_zz/h, where V_zz is the largest principal value in size of the electric field gradient at the nucleus, with the atoms at rest and no spin. η is that tensor's asymmetry, from 0 to 1, and near 1 the sign of C_Q means little. Q is 2.85783 for ²H, −25.58 for ¹⁷O, 772 for ¹¹⁵In, 107 for ⁷¹Ga and 122 for ⁶⁷Zn, in mb (Pyykkö, Mol. Phys. 116, 1328, 2018), the last good to 8%. The cores are frozen, so their polarisation is left out. The atoms described are any H, any hydroxyl's O, the nearest metal to any H on metal and, where electrons are trapped, the nearby metal or pair of metals whose spheres gain most s electrons in r²SCAN. Beside an H, those must also match the metals that hold the electrons in our DFT code. If that leaves no O or no metal, the most changed one is added, which is that within 4 Å whose 1s level the defect moves most, up or down. In, Ga and Zn count as bonded to O within 2.65, 2.35 and 2.5 Å, and to H within 2.45, 2.2 and 2.25, and H to O within 1.3. Against PySCF's r²SCAN with all electrons in 11 small molecules, the gradients at In, Ga and Zn were on average 10 to 12% too small with the usual potentials, and 2 to 4% with semicore ones, which free the next s and p shells. With either they were about 4% too small at O, and 3% too large at H. In four cells of amorphous InGaZnO₄, semicore potentials raised In's by 10%, Ga's by 9% and Zn's by 4%. No value here is corrected for that. In five defects' cells with the usual potentials, a cutoff of 600 eV or four k-points moved an element's in r²SCAN by under 1% on average. No larger cell was tried, and no second code has repeated a film. Against seven measured couplings of Zn, Ga and O in crystalline oxides and hydroxides, r²SCAN's median miss was 20%, which misses our bar of 15%, LAK's 20% and HSE06's 18%. r²SCAN's were 20 to 26% too small at three Ga, 43% at the one Zn, and up to 17% too large at three O. With semicore potentials, which we tried afterwards, its median miss was 18%. We found none at In or H, or in a film."], "members": [{"member": "cell 2, site 106, Ga 30 (3 O and 1 H)", "r²SCAN": 12.8, "LAK": 12.7, "HSE06": 13.1}, {"member": "cell 2, site 97, Ga 32 (4 O and 1 H)", "r²SCAN": 19.8, "LAK": 20.1, "HSE06": 20.8}, {"r²SCAN": 7.0, "LAK": 6.8, "HSE06": 7.5}, {"member": "cell 3, site 116, Ga 41 (3 O and 1 H)", "r²SCAN": 17.2, "LAK": 17.1, "HSE06": 17.5}, {"r²SCAN": 13.3, "LAK": 13.4, "HSE06": 14.1}, {"member": "cell 4, site 157, Ga 29 (3 O and 1 H)", "r²SCAN": 26.0, "LAK": 26.0, "HSE06": 26.6}, {"member": "cell 5, site 114, Ga 33 (3 O and 1 H)", "note": "Its form leaves a lasting rearrangement of the film.", "r²SCAN": 7.4, "LAK": 7.3, "HSE06": 7.3}, {"member": "cell 5, site 157, Ga 32 (3 O and 1 H)", "r²SCAN": 23.8, "LAK": 23.7, "HSE06": 24.5}, {"member": "cell 7, site 113, Ga 41 (3 O and 1 H)", "r²SCAN": 10.3, "LAK": 10.2, "HSE06": 11.0}], "agreement": {"margin": 0.2, "all methods": {"on_each_member's_sign": {"agree": 9, "disagree": 0}, "on_each_pair's_order": {"agree": 35, "disagree": 0, "too_close_to_tell": 1}}, "LAK against r²SCAN": {"on_each_member's_sign": {"agree": 9, "disagree": 0}, "on_each_pair's_order": {"agree": 36, "disagree": 0}, "mean_difference": -0.0333, "mean_absolute_difference_as_percent_of_the_mean_size": 0.8, "mean_absolute_difference_in_changes_between_members_as_percent_of_their_mean_size": 1.9}, "HSE06 against r²SCAN": {"on_each_member's_sign": {"agree": 9, "disagree": 0}, "on_each_pair's_order": {"agree": 35, "disagree": 0, "too_close_to_tell": 1}, "mean_difference": 0.533, "mean_absolute_difference_in_changes_between_members_as_percent_of_their_mean_size": 4.6}}}, {"quantity": "the size of ⁷¹Ga's C_Q at the nearest metal to an H on metal at charge −1 (with two electrons trapped on metals), in MHz", "methods_and_checks": ["Plane-wave PAW DFT in VASP 6.6.1, with the potentials In_d, Ga_d_GW, Zn, O and H, at 450 eV, in a periodic amorphous cell of about 72 metal atoms, made self-consistent at the one k-point (¼, ¼, ¼). Each run begins with a rough one in PBEsol, which in a charged cell gives a BRMIX warning, as it starts from neutral atoms. Every run is a single point at a structure that r²SCAN relaxed in our DFT code, in a cell that a learned potential had quenched. A defect's structure is a minimum from a search about one site. It needn't be the lowest there, nor its charge the stable one. The cell has one defect for about 100 O, and a uniform background cancels any charge. Its O are matched to the perfect film's by the least movement, which also names any vacant site, and a distance from the defect is from the nearest of that site and its H. r²SCAN and LAK are meta-GGAs, and HSE06 is a screened hybrid. A quadrupole coupling, as NMR sees it, is C_Q = eQV_zz/h, where V_zz is the largest principal value in size of the electric field gradient at the nucleus, with the atoms at rest and no spin. η is that tensor's asymmetry, from 0 to 1, and near 1 the sign of C_Q means little. Q is 2.85783 for ²H, −25.58 for ¹⁷O, 772 for ¹¹⁵In, 107 for ⁷¹Ga and 122 for ⁶⁷Zn, in mb (Pyykkö, Mol. Phys. 116, 1328, 2018), the last good to 8%. The cores are frozen, so their polarisation is left out. The atoms described are any H, any hydroxyl's O, the nearest metal to any H on metal and, where electrons are trapped, the nearby metal or pair of metals whose spheres gain most s electrons in r²SCAN. Beside an H, those must also match the metals that hold the electrons in our DFT code. If that leaves no O or no metal, the most changed one is added, which is that within 4 Å whose 1s level the defect moves most, up or down. In, Ga and Zn count as bonded to O within 2.65, 2.35 and 2.5 Å, and to H within 2.45, 2.2 and 2.25, and H to O within 1.3. Against PySCF's r²SCAN with all electrons in 11 small molecules, the gradients at In, Ga and Zn were on average 10 to 12% too small with the usual potentials, and 2 to 4% with semicore ones, which free the next s and p shells. With either they were about 4% too small at O, and 3% too large at H. In four cells of amorphous InGaZnO₄, semicore potentials raised In's by 10%, Ga's by 9% and Zn's by 4%. No value here is corrected for that. In five defects' cells with the usual potentials, a cutoff of 600 eV or four k-points moved an element's in r²SCAN by under 1% on average. No larger cell was tried, and no second code has repeated a film. Against seven measured couplings of Zn, Ga and O in crystalline oxides and hydroxides, r²SCAN's median miss was 20%, which misses our bar of 15%, LAK's 20% and HSE06's 18%. r²SCAN's were 20 to 26% too small at three Ga, 43% at the one Zn, and up to 17% too large at three O. With semicore potentials, which we tried afterwards, its median miss was 18%. We found none at In or H, or in a film."], "members": [{"member": "cell 2, site 106, Ga 38 (3 O and 1 H)", "note": "Its form is shallow in r²SCAN, and may ionise in a larger cell. Its form leaves a lasting rearrangement of the film. Its form lies over another that a wider search found at its site. Its form is of a sort that in HSE06 is almost never as stable as charge +1, except in Ga-rich films with no In.", "r²SCAN": 25.9, "LAK": 26.0, "HSE06": 26.8}, {"member": "cell 2, site 97, Ga 32 (4 O and 1 H)", "note": "Its form is shallow in r²SCAN, and may ionise in a larger cell. Its form is of a sort that in HSE06 is almost never as stable as charge +1, except in Ga-rich films with no In.", "r²SCAN": 17.5, "LAK": 17.8, "HSE06": 18.3}, {"note": "Its form is shallow in r²SCAN, and may ionise in a larger cell. Its form leaves a lasting rearrangement of the film. Its form lies over another that a wider search found at its site. Its form is of a sort that in HSE06 is almost never as stable as charge +1, except in Ga-rich films with no In.", "r²SCAN": 11.7, "LAK": 11.8, "HSE06": 12.6}, {"member": "cell 5, site 114, Ga 28 (4 O and 1 H)", "note": "Its form is shallow in r²SCAN, and may ionise in a larger cell. Its form leaves a lasting rearrangement of the film. Its form is of a sort that in HSE06 is almost never as stable as charge +1, except in Ga-rich films with no In.", "r²SCAN": 18.3, "LAK": 18.7, "HSE06": 19.1}, {"member": "cell 5, site 157, Ga 32 (3 O and 1 H)", "note": "Its form is shallow in r²SCAN, and may ionise in a larger cell. Its form is of a sort that in HSE06 is almost never as stable as charge +1, except in Ga-rich films with no In.", "r²SCAN": 25.0, "LAK": 24.9, "HSE06": 25.7}, {"member": "cell 5, site 159, Ga 29 (3 O and 1 H)", "note": "Its form is shallow in r²SCAN, and may ionise in a larger cell. Its form lies over another that a wider search found at its site. Its form is of a sort that in HSE06 is almost never as stable as charge +1, except in Ga-rich films with no In.", "r²SCAN": 19.1, "LAK": 19.0, "HSE06": 19.6}, {"member": "cell 7, site 71, Ga 38 (4 O and 1 H)", "note": "Its form is shallow in r²SCAN, and may ionise in a larger cell. Its form is of a sort that in HSE06 is almost never as stable as charge +1, except in Ga-rich films with no In.", "r²SCAN": 19.8, "LAK": 19.8}]}, {"quantity": "the size of ⁶⁷Zn's C_Q at a metal with a share of the trapped electrons at charge −1 (with two electrons trapped on metals), in MHz", "methods_and_checks": ["Plane-wave PAW DFT in VASP 6.6.1, with the potentials In_d, Ga_d_GW, Zn, O and H, at 450 eV, in a periodic amorphous cell of about 72 metal atoms, made self-consistent at the one k-point (¼, ¼, ¼). Each run begins with a rough one in PBEsol, which in a charged cell gives a BRMIX warning, as it starts from neutral atoms. Every run is a single point at a structure that r²SCAN relaxed in our DFT code, in a cell that a learned potential had quenched. A defect's structure is a minimum from a search about one site. It needn't be the lowest there, nor its charge the stable one. The cell has one defect for about 100 O, and a uniform background cancels any charge. Its O are matched to the perfect film's by the least movement, which also names any vacant site, and a distance from the defect is from the nearest of that site and its H. r²SCAN and LAK are meta-GGAs, and HSE06 is a screened hybrid. A quadrupole coupling, as NMR sees it, is C_Q = eQV_zz/h, where V_zz is the largest principal value in size of the electric field gradient at the nucleus, with the atoms at rest and no spin. η is that tensor's asymmetry, from 0 to 1, and near 1 the sign of C_Q means little. Q is 2.85783 for ²H, −25.58 for ¹⁷O, 772 for ¹¹⁵In, 107 for ⁷¹Ga and 122 for ⁶⁷Zn, in mb (Pyykkö, Mol. Phys. 116, 1328, 2018), the last good to 8%. The cores are frozen, so their polarisation is left out. The atoms described are any H, any hydroxyl's O, the nearest metal to any H on metal and, where electrons are trapped, the nearby metal or pair of metals whose spheres gain most s electrons in r²SCAN. Beside an H, those must also match the metals that hold the electrons in our DFT code. If that leaves no O or no metal, the most changed one is added, which is that within 4 Å whose 1s level the defect moves most, up or down. In, Ga and Zn count as bonded to O within 2.65, 2.35 and 2.5 Å, and to H within 2.45, 2.2 and 2.25, and H to O within 1.3. Against PySCF's r²SCAN with all electrons in 11 small molecules, the gradients at In, Ga and Zn were on average 10 to 12% too small with the usual potentials, and 2 to 4% with semicore ones, which free the next s and p shells. With either they were about 4% too small at O, and 3% too large at H. In four cells of amorphous InGaZnO₄, semicore potentials raised In's by 10%, Ga's by 9% and Zn's by 4%. No value here is corrected for that. In five defects' cells with the usual potentials, a cutoff of 600 eV or four k-points moved an element's in r²SCAN by under 1% on average. No larger cell was tried, and no second code has repeated a film. Against seven measured couplings of Zn, Ga and O in crystalline oxides and hydroxides, r²SCAN's median miss was 20%, which misses our bar of 15%, LAK's 20% and HSE06's 18%. r²SCAN's were 20 to 26% too small at three Ga, 43% at the one Zn, and up to 17% too large at three O. With semicore potentials, which we tried afterwards, its median miss was 18%. We found none at In or H, or in a film."], "members": [{"member": "cell 4, site 117, Zn 49 (3 O)", "note": "Its form is shallow in r²SCAN, and may ionise in a larger cell. Its form leaves a lasting rearrangement of the film. Its form is of a sort that in HSE06 is almost never as stable as charge +1, except in Ga-rich films with no In.", "r²SCAN": 23.9, "LAK": 23.6, "HSE06": 24.3}, {"member": "cell 4, site 117, Zn 56 (2 O)", "note": "Its form is shallow in r²SCAN, and may ionise in a larger cell. Its form leaves a lasting rearrangement of the film. Its form is of a sort that in HSE06 is almost never as stable as charge +1, except in Ga-rich films with no In.", "r²SCAN": 35.2, "LAK": 36.2, "HSE06": 36.2}, {"member": "cell 5, site 159, Zn 49 (3 O)", "note": "Its form is shallow in r²SCAN, and may ionise in a larger cell. Its form lies over another that a wider search found at its site. Its form is of a sort that in HSE06 is almost never as stable as charge +1, except in Ga-rich films with no In.", "r²SCAN": 34.0, "LAK": 35.1, "HSE06": 34.9}, {"member": "cell 6, site 117, Zn 66 (2 O and 1 H)", "note": "Its form is of a sort that in HSE06 is almost never as stable as charge +1, except in Ga-rich films with no In.", "r²SCAN": 13.5, "LAK": 14.0, "HSE06": 14.1}, {"member": "cell 7, site 113, Zn 66 (3 O)", "note": "Its form is shallow in r²SCAN, and may ionise in a larger cell. Its form is of a sort that in HSE06 is almost never as stable as charge +1, except in Ga-rich films with no In.", "r²SCAN": 19.0, "LAK": 20.0, "HSE06": 20.4}], "agreement": {"margin": 0.2, "all methods": {"on_each_member's_sign": {"agree": 5, "disagree": 0}, "on_each_pair's_order": {"agree": 10, "disagree": 0}}, "LAK against r²SCAN": {"on_each_member's_sign": {"agree": 5, "disagree": 0}, "on_each_pair's_order": {"agree": 10, "disagree": 0}, "mean_difference": 0.66, "mean_absolute_difference_as_percent_of_the_mean_size": 3.1, "mean_absolute_difference_in_changes_between_members_as_percent_of_their_mean_size": 5.7}, "HSE06 against r²SCAN": {"on_each_member's_sign": {"agree": 5, "disagree": 0}, "on_each_pair's_order": {"agree": 10, "disagree": 0}, "mean_difference": 0.86, "mean_absolute_difference_as_percent_of_the_mean_size": 3.4, "mean_absolute_difference_in_changes_between_members_as_percent_of_their_mean_size": 4.1}}}]}